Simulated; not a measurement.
{"formula": "Y6Ge2AsTe3", "space_group": "C2/m", "property": "relaxed structure and formation energy", "method": {"name": "r²SCAN+rVV10", "program": "dft"}, "notes": ["A learned potential took the relaxation's first steps, and DFT finished it. No distortion of lower symmetry was looked for, except any that an order of spins or orbitals brings, so the crystal may be unstable against one.", "The values with spin–orbit coupling rest on a further run, with no atom moved. All the others leave it out.", "The hull is built from a list of measured and predicted phases of these elements, in the same method. Most of those were relaxed by a learned potential and then loosely by DFT, which in a few left the potential's cell as it was.", "In our tests the cohesive energies of 22 transition metals missed by 0.4 eV per atom on average, and a compound carries its elements' errors in proportion.", "The states at the Fermi level are averaged over about 0.1 eV.", "A label such as Y1 counts that element's sites, in the structure's order.", "Our list of phases has no other structure of this formula, so none was compared."], "structure": {"cell": {"a": 18.633, "b": 4.217, "c": 8.564, "beta": 104.51}, "sites": [["Y", "4i", 0.1613, 0, 0.1022], ["Y", "4i", 0.1736, 0, 0.5662], ["Y", "4i", 0.4915, 0, 0.7642], ["Ge", "4i", 0.3337, 0, 0.668], ["As", "2a", 0, 0, 0], ["Te", "2c", 0, 0, 0.5], ["Te", "4i", 0.3348, 0, 0.1663]], "relaxed_in": "r²SCAN+rVV10", "before_relaxation": {"source": "a calculated one from the Alexandria database", "space_group": "C2/m", "cell": {"a": 18.709, "b": 4.239, "c": 8.614, "beta": 104.49}, "sites": [["Y", "4i", 0.1612, 0, 0.1018], ["Y", "4i", 0.1733, 0, 0.5661], ["Y", "4i", 0.4918, 0, 0.7646], ["Ge", "4i", 0.3336, 0, 0.6678], ["As", "2a", 0, 0, 0], ["Te", "2c", 0, 0, 0.5], ["Te", "4i", 0.3346, 0, 0.1664]]}}, "values": {"formation_energy_eV_per_atom": -1.564, "energy_above_hull_meV_per_atom": 0, "cohesive_energy_eV_per_atom": 5.29, "band_gap_eV": 0.0, "states_at_fermi_level_per_eV_per_atom": 0.19, "unenhanced_sommerfeld_coefficient_mJ_per_K2_per_mol_of_atoms": 0.46, "density_g_per_cm3": 5.79, "volume_Å3_per_atom": 27.14, "magnetic_order": "none", "formation_energy_with_spin_orbit_eV_per_atom": -1.56, "band_gap_with_spin_orbit_eV": 0.0, "states_at_fermi_level_with_spin_orbit_per_eV_per_atom": 0.2, "dimensions_of_bonding": 3, "is_polar": false, "nearest_neighbours_Å": {"Y–Ge": 2.85, "Y–As": 2.9, "Y–Te": 3.13}, "neighbours": {"Y1": "2 Ge at 2.87 Å, 1 As at 2.91 Å and 3 Te (2 at 3.13 and 1 at 3.14 Å)", "Y2": "3 Ge at 2.89 Å and 3 Te (1 at 3.14 and 2 at 3.15 Å)", "Y3": "1 Ge at 2.85 Å, 2 As at 2.90 Å and 3 Te (2 at 3.13 and 1 at 3.14 Å)", "Ge": "6 Y (1 at 2.85, 2 at 2.87 and 3 at 2.89 Å) [octahedron, angles 86 to 95°]", "As": "6 Y (4 at 2.90 and 2 at 2.91 Å) [AsY₆ octahedron, angles 85 to 95°]", "Te1 and Te2": "6 Y at 3.13 to 3.15 Å [TeY₆ octahedron, angles 84 to 96°]"}, "shortest_distances_of_other_pairs_Å": {"Y–Y": 3.92}, "lowest_mixture_of_other_formulas": [{"formula": "Y8Ge3AsTe4", "space_group": "R-3m", "share_of_atoms": 0.667, "formation_energy_eV_per_atom": -1.534, "structure_is_from": "Alexandria"}, {"formula": "Y4GeAsTe2", "space_group": "P2/m", "share_of_atoms": 0.333, "formation_energy_eV_per_atom": -1.621, "structure_is_from": "Alexandria"}], "energy_above_that_mixture_meV_per_atom": 0}, "notes_on_the_results": {"notes": ["Through its 1 As and 3 Te, Y1 shares edges with 5 Y, and corners with 10 Y (Y–As/Te–Y 84 to 180°). Through its 3 Te, Y2 shares edges with 3 Y, and corners with 9 Y (Y–Te–Y 84 to 180°). Through its 2 As and 3 Te, Y3 shares edges with 8 Y, and corners with 9 Y (Y–As/Te–Y 84 to 180°). That count leaves out Ge.", "The formation energy is relative to hcp Y (ferromagnetic in r²SCAN+rVV10, unlike the real metal; the moments lower that metal by about 40 meV per Y atom), diamond Ge, grey As and trigonal Te.", "The relaxed crystal is itself among the listed phases, one from Alexandria.", "No lower state came from starting with parallel spins."], "on_the_method": {"known_error": "On compounds with a large volume per atom in our tests, it missed measured formation enthalpies by 0.06 eV per atom and volumes by 1.7% on average. Its competing phases and elements may have used any of our builds. Put on one zero, their energies agreed within 0.13 meV per atom in nine of ten, but about one magnetic run in fifty ended in another state."}}, "run_times": {"relaxation_and_ground_state": ["The learned potential PET-MAD, first guess at the structure, which DFT may not use (12 atoms): 16 s on 4 vCPUs (AMD EPYC).", "r²SCAN+rVV10 single point (12 atoms, 36 k-points, spin-polarised): 20 s on 4 vCPUs (AMD EPYC).", "r²SCAN+rVV10 single point, 4 runs (12 atoms): from 6 s (108 k-points, spin-polarised, light settings) to 16 s (288 k-points) on 16 vCPUs (AMD EPYC), summing to 43 s.", "r²SCAN+rVV10 relaxation (12 atoms, 135 k-points, 5 steps): 16 s on 16 vCPUs (AMD EPYC).", "r²SCAN+rVV10 single point with band energies (12 atoms, 160 k-points, bands at 225 k-points): 23 s on 16 vCPUs (AMD EPYC).", "r²SCAN+rVV10 single point with density of states (12 atoms, 80 k-points, 640-point k-mesh for the density of states): 18 s on 16 vCPUs (AMD EPYC).", "r²SCAN+rVV10+SOC single point with density of states (12 atoms, 80 k-points, 640-point k-mesh for the density of states): 54 s on 16 vCPUs (AMD EPYC).", "Together these used 43 vCPU-minutes."]}}